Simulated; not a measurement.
{"formula": "U2N2Po", "space_group": "I4/mmm", "property": "magnetic ground state among collinear orders", "method": {"name": "r²SCAN", "program": "dft", "known_error": "On compounds of Ce, Yb and the actinides in our tests, it told rightly whether a magnet has a net moment or is an antiferromagnet in 29 of 41, and gave moments to 30 of 43 that have no magnetic order."}, "notes": ["The moments are spins alone, and a site's is that within a sphere whose radius is about 0.4 of its atom's shortest bond.", "The values with spin–orbit coupling rest on a further run, with no atom moved and the spins started along c. All the others leave it out. A small change in an actinide's spin doesn't show that the coupling matters little.", "The polarisation is averaged over about 0.1 eV.", "Nearly all the compounds of Po from which the hull is built are copies of like elements' compounds, so a missing competing phase is likelier than usual.", "A partly filled 5f shell has several states in r²SCAN, and a calculation can end in one that is up to 0.1 eV per atom above the lowest, with another gap and another ranking of the magnetic orders. In our tests, r²SCAN's volumes for metals with moments on uranium ran from 4% too small to 7% too large. In our tests against measurement, r²SCAN bound U₂N₃ too strongly, by 0.12 to 0.15 eV per atom, though it had UN's formation energy right.", "The moments on uranium are the spins alone, without the orbital moment, which opposes the spin and is usually as large or larger. The real moments on uranium, and their order, may be quite different, and in many such metals they vanish.", "r²SCAN can give a metal moments that are too large, or that the real one lacks, and can choose the wrong order."], "caution": "Some of these results are doubtful; see the notes after them.", "structure": {"cell": {"a": 3.933, "c": 13.066}, "sites": [["U", "4e", 0, 0, 0.3369], ["N", "4d", 0, 0.5, 0.25], ["Po", "2a", 0, 0, 0]], "relaxed_in": "r²SCAN", "starting_structure": "a calculated one, made by putting other elements into a structure from the Materials Project or the Crystallography Open Database, with its cell estimated from like compounds, by learned potentials and a fit to DFT's volumes"}, "values": {"magnetic_order": "ferromagnetic", "kind_of_order_is_decided_in_this_method": true, "net_moment_μB_per_formula_unit": 4.0, "magnetisation_T": 0.46, "site_moments_μB": {"U": 1.61, "N": -0.13, "Po": -0.07}, "spin_polarisation_at_fermi_level_percent": 100, "whole_band_gap_of_the_insulating_spin_eV": 1.85, "with_spin_orbit": {"sizes_of_spin_moments_μB": {"U": 1.49}, "net_spin_moment_μB_per_formula_unit": 3.78}, "without_it_on_the_same_k_points": {"sizes_of_spin_moments_μB": {"U": 1.61}, "net_spin_moment_μB_per_formula_unit": 4.0}, "list_of_orders": [{"order": "parallel spins", "energy_meV_per_magnetic_atom": 0}, {"order": "spins opposed in none of the U–U pairs at 3.59 Å, none at 3.93 Å and all at 4.26 Å", "energy_meV_per_magnetic_atom": 13.9}, {"order": "spins opposed in 1/4 of the U–U pairs at 3.59 Å, 1/4 at 3.93 Å and half at 4.26 Å", "energy_meV_per_magnetic_atom": 23}, {"order": "spins opposed in half of the U–U pairs at 3.59 Å, half at 3.93 Å and none at 4.26 Å", "energy_meV_per_magnetic_atom": 69}, {"order": "spins opposed in all of the U–U pairs at 3.59 Å, none at 3.93 Å and none at 4.26 Å", "energy_meV_per_magnetic_atom": 134}]}, "ground_state": {"method": "r²SCAN", "program": "dft", "energy_above_hull_meV_per_atom": 0}, "notes_on_the_results": {"notes": ["By their coarse meshes of k-points, the list's energies can be several meV off.", "This is the lowest state found from ten collinear starts. The list's distances and energies, per U, are from rougher runs with fewer k-points, on the structure relaxed from parallel spins. With the two compared states relaxed and with the full k-points, the best other state lies 13.2 meV per U higher. The list leaves out further states, from +86 up.", "It is a half-metal, with its gap in the minority spin. DFT can miss strong correlation in the 5f bands of uranium, so the real states at the Fermi level may be quite different.", "Spin–orbit coupling takes the ground state's density of states at the Fermi level from 0.68 to 0.40 per eV per atom. So large a change may come from a sharp peak, and is then unreliable."]}}